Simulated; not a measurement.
{"title": "Co-reactant's ligand exchange, on α-cristobalite SiO₂(101) with 4.9 single silanols per nm²: first NbF₅ monomer binds at O–H and loses F as HF; and in this step NH₃ replaces the grafted group's F with NH₂, releasing HF", "sort": "co-reactant's ligand exchange", "process": "Steps of this sort occur in a co-reactant's half-cycle of atomic layer deposition. These molecules and this surface are one of many combinations that were calculated for comparison, and need not be a working process.", "equation": "O–NbF₄* + NH₃ → O–NbF₃(NH₂)* + HF", "notation": "A star marks what is bound to the surface. The atoms before a grafted atom count the surface's hydrogens that its ligands have taken, and it may be bonded to more.", "surface": "α-cristobalite SiO₂(101) with 4.9 single silanols per nm², carrying the product of O–H* + NbF₅ → O–NbF₄* + HF. Its Nb atom is bonded to one O and one OH of the face's own", "molecules": ["NbF₅, niobium pentafluoride", "NH₃, ammonia", "HF, hydrogen fluoride"], "series": [{"series": "on α-cristobalite SiO₂(101) with 4.9 single silanols per nm²: first MF₅ binds at O–H and loses F as HF; and in this step NH₃ replaces the grafted group's F with NH₂, releasing HF", "what_changes": "the central atom M", "here": "Nb"}, {"series": "on α-cristobalite SiO₂(101) with 4.9 single silanols per nm²: first NbL₅ binds at O–H and loses L as HL; and in this step NH₃ replaces the grafted group's L with NH₂, releasing HL", "what_changes": "the ligand L", "here": "F"}, {"series": "on α-cristobalite SiO₂(101) with 4.9 single silanols per nm²: first NbF₅ monomer binds at O–H and loses F as HF; and in this step HY replaces the grafted group's F with Y, releasing HF", "what_changes": "the molecule HY", "here": "NH₃"}], "method": {"slab": "The slab was cut from the bulk crystal, with two sheets of tetrahedra. Its lowest layers are held at the bulk's places, and their cut bonds are capped with H. Its top was annealed with the learned potential PET-MAD-S 1.6, and r²SCAN+rVV10 then chose among several forms. The cell has r²SCAN+rVV10's own lattice constants. For this record DFT relaxed all but the 40 held atoms of the slab's 116 (NbSi₃₂H₁₅O₆₄F₄), in a periodic cell of 12.86 by 12.86 Å at 99° (1.63 nm²) that is 25 Å high. Any DFT that went into making the slab beforehand, as for its lattice constants, was done in our DFT code, another plane-wave PAW code.", "dft": "Plane-wave PAW DFT in VASP 6.6.1, with a cutoff of 500 eV, the Γ point alone, Gaussian smearing of 0.01 eV and a dipole correction. Each gas is one molecule in a box, at the same cutoff. The PAW datasets are VASP's F_GW_new, H_GW, N_GW_new, Nb_sv_GW, O_GW_new and Si, whose projectors are applied in real space on slabs. Structures were converged on r²SCAN+rVV10's own forces, to 0.03 eV/Å unless a doubt says otherwise, by our optimiser, in which a learned potential only chooses the next point. Each energy is then a single point from a fresh start, with its total moment held at a whole number. Where a closed shell on a slab had orbitals that polarise easily, or a narrow gap, a start with opposed moments was tried too, and a triplet if that won, if the gap was narrow or, in r²SCAN+rVV10, if one atom had filled and empty levels close together. A molecule with a small gap was tried at other total moments. Other methods began from r²SCAN+rVV10's moments, and on a slab kept an open shell's total. The lowest state is given, and that search can miss a lower one. The values in HSE06-D3(BJ), rev-vdW-DF2 and RPBE are such single points on r²SCAN+rVV10's structures, and not those methods' own minima or saddles. RPBE has no dispersion term, so can put a state that dispersion binds, as it does a large adsorbed molecule, far too high. Short launches in RPBE start each run, seed its spins, and print the charges of r²SCAN+rVV10's orbitals, which they then hold still. Their energies and forces, of which VASP can warn, aren't used.", "search": "Paths were searched with the potential PET-MAD (PET-MAD-S 1.6, learned from r²SCAN without spin), with D3(BJ) added. From 11 choices of reacting atoms it relaxed 224 poses with the bonds half made, tried to climb from 35 of them to saddles, and drove the bonds from 20 other starts, and found 23 paths, repeats included. The choices were of these sorts: at the grafted Nb, with the molecule's hydrogen going straight to the F; at the grafted Nb, with the molecule's proton passed on by an OH bonded to one Nb and one Si; at the grafted Nb, with the molecule's proton passed on by an OH bonded to one Si. A second learned potential made 182 further searches for saddles and relaxed 200 poses of the adsorbed gas. The path that is given began as the second potential's proposal. 9 of the lowest paths were then tried in DFT. The record gives one that runs downhill from the gas if there is one, and otherwise the lowest, preferring those without side reactions. Each saddle has a negative curvature in DFT, and was followed down on both sides. A lower path, or another reaction altogether, may exist. Any barrier between the gas and the path's start wasn't searched for in DFT.", "clusters": "A value “on a cluster” is the slab's in HSE06-D3(BJ), plus the named method's less HSE06-D3(BJ)'s on H8F4NNbO2Si, which is cut from each structure around the reacting atoms, with H on its 4 cut bonds. A gas is its own cluster. Those runs are PySCF's, all-electron and scalar-relativistic (X2C), with density fitting and no counterpoise correction. The functionals are in x2c-TZVPPall with added diffuse functions, and the VV10 and rVV10 terms are evaluated on densities that were converged without them. CCSD(T) is on restricted Hartree–Fock orbitals in x2c-TZVPPall, with a frozen core, and without the empty natural orbitals that MP2 and HSE06 hardly fill. MP2 adds those orbitals and the step to x2c-QZVPPall with diffuse functions, without extrapolating. Whatever the cluster leaves out, such as most of a molecule's binding by dispersion, stays the hybrid's. As a test of the cut, the change from r²SCAN+rVV10 to HSE06-D3(BJ) in the barrier differs by 0.02 eV between cluster and slab, or 1% of that value. In six other cases, ωB97M-V's values on a cluster lay a mean 0.07 eV (6%) from its values on the whole slab in our DFT code, mostly binding more, and 0.19 eV (25%) for one adsorption.", "zero_point_terms": "They are harmonic, from the vibrations of 13 atoms at and around the reacting bonds, with all the others held. Each is for r²SCAN+rVV10's own states, and needn't suit a method whose value is between others. DFT's are from central differences of 0.03 Å, which soften the turning of an X–H, so that a free H₂'s or HF's reads up to about 200i cm⁻¹. "}, "known_errors": ["This sort of step missed our check against measurements. Against 4 measured apparent activation energies, of silanes with silica's OH and of water with Al–CH₃, with zero-point terms added, r²SCAN+rVV10 was off by 0.27 eV on average (31% of their mean size), and too low in 2. On the same structures the error was 0.26 eV (30%) in HSE06-D3(BJ), 0.28 eV (33%) in rev-vdW-DF2, 0.48 eV (56%) in RPBE. Of 5 differences over 0.3 eV between those cases, r²SCAN+rVV10 had the right sign in 3, and was off by 0.45 eV (55%) on average. One reference was measured in supercritical CO₂, and one is our slope through two measured rates. No barrier of a metal precursor, or on a nitride, was checked. As a rough test of energies, one molecule's ligand exchanges in r²SCAN+rVV10 released this share of a whole cycle's measured heat, which includes the film's condensation: 72% for Al₂O₃. These checks, and any counts of repeated searches, are from calculations in our DFT code, another code. On our DFT code's structures for 81 cases, VASP's barriers and energies differed from that code's by a mean 0.016 eV in r²SCAN+rVV10 (1.4% of their mean size), by 0.009 eV or less in HSE06-D3(BJ) and RPBE (under 1%), and by 0.031 eV in rev-vdW-DF2 (3%). In the 38 quickest of 64 cases that were repeated whole, r²SCAN+rVV10's values differed by a median 0.013 eV (1%). But three of those searches ended with another path or site, and had values up to fourfold, or 1.5 eV, apart.", "In 97 random steps of this kind, searched with one potential, a second search with twice the tries found a path more than 0.1 eV lower, or one with no barrier, in 16, where barriers averaged 0.9 eV. Three slower ones hadn't ended, and neither search can find a mechanism that wasn't among its routes.", "In our DFT code, a finer k-mesh moved barriers and reaction energies by under 0.01 eV on average (under 1%), and by 0.17 eV at most.", "Energies are electronic ones, extrapolated to no smearing, with no zero-point, thermal or entropy terms and no spin–orbit coupling. They hold for this slab and coverage, and the slab's size wasn't varied for this case."], "reacting_bonds": {"site_and_mechanism": "at the grafted Nb, with the molecule's proton passed on by an OH bonded to one Nb and one Si", "bonds_to_form": ["Nb112–N117", "H118–O104", "H108–F115"], "bonds_to_break": ["N117–H118", "O104–H108"], "bonds_free_to_break_or_stay": ["Nb112–F115"]}, "outcome": "One saddle was found on the path. The path's largest rise is from the path's start to the products apart.", "values": [{"quantity": "barrier", "definition": "The energy of the saddle less that of the path's start.", "eV": {"r²SCAN+rVV10": 1.46, "CCSD(T) on a cluster": 1.54, "HSE06-D3(BJ)": 1.49, "rev-vdW-DF2": 1.43, "RPBE": 1.54, "ωB97M-V on a cluster": 1.55}, "agreement": "The slab's 3 methods with dispersion span 0.06 eV, or 4% of r²SCAN+rVV10's value.", "zero_point_term_to_add_eV": {"r²SCAN+rVV10": -0.11}}, {"quantity": "saddle's energy from the gas", "definition": "The energy of the saddle less that of the reactants apart. It's negative where the saddle lies below the gas's level.", "eV": {"r²SCAN+rVV10": 0.42, "CCSD(T) on a cluster": 0.5, "HSE06-D3(BJ)": 0.41, "rev-vdW-DF2": 0.44, "RPBE": 0.8, "ωB97M-V on a cluster": 0.51}, "agreement": "The slab's 3 methods with dispersion agree on the sign, and span 0.03 eV, or 7% of r²SCAN+rVV10's value. RPBE, without dispersion, has the same sign as r²SCAN+rVV10.", "zero_point_term_to_add_eV": {"r²SCAN+rVV10": 0.01}}, {"quantity": "reverse barrier", "definition": "The energy of the saddle less that of the path's end.", "eV": {"r²SCAN+rVV10": 0.02, "CCSD(T) on a cluster": 0.05, "HSE06-D3(BJ)": 0.03, "rev-vdW-DF2": 0.04, "RPBE": 0.05, "ωB97M-V on a cluster": 0.04}, "agreement": "The slab's 3 methods with dispersion span 0.02 eV.", "zero_point_term_to_add_eV": {"r²SCAN+rVV10": -0.02}}, {"quantity": "largest rise", "definition": "Each method's own largest rise from one state to a later one, between the reactants and the products, among the states that it calculated. In r²SCAN+rVV10 it's from the path's start to the products apart.", "eV": {"r²SCAN+rVV10": 1.99, "CCSD(T) on a cluster": 1.89, "HSE06-D3(BJ)": 1.96, "rev-vdW-DF2": 1.87, "RPBE": 1.82, "ωB97M-V on a cluster": 1.97}, "agreement": "The slab's 3 methods with dispersion span 0.12 eV, or 6% of r²SCAN+rVV10's value.", "zero_point_term_to_add_eV": {"r²SCAN+rVV10": -0.16}}, {"quantity": "adsorption energy", "definition": "The energy of the path's start less that of the reactants apart. It's negative where the gas binds. The value includes a change of the surface's own, in which O104–Nb112 parted. Only places near the reacting sites were searched.", "eV": {"r²SCAN+rVV10": -1.04, "CCSD(T) on a cluster": -1.04, "HSE06-D3(BJ)": -1.08, "rev-vdW-DF2": -0.99, "RPBE": -0.74, "ωB97M-V on a cluster": -1.04}, "agreement": "The slab's 3 methods with dispersion agree on the sign, and span 0.09 eV, or 9% of r²SCAN+rVV10's value. RPBE, without dispersion, has the same sign as r²SCAN+rVV10.", "zero_point_term_to_add_eV": {"r²SCAN+rVV10": 0.12}}, {"quantity": "reaction energy", "definition": "The energy of the products apart less that of the reactants apart. It's negative where the step releases energy. The surface after was relaxed from this path's end, and may not be in its lowest form.", "eV": {"r²SCAN+rVV10": 0.95, "CCSD(T) on a cluster": 0.85, "HSE06-D3(BJ)": 0.88, "rev-vdW-DF2": 0.88, "RPBE": 1.08, "ωB97M-V on a cluster": 0.94}, "agreement": "The slab's 3 methods with dispersion agree on the sign, and span 0.07 eV, or 7% of r²SCAN+rVV10's value. RPBE, without dispersion, has the same sign as r²SCAN+rVV10.", "zero_point_term_to_add_eV": {"r²SCAN+rVV10": -0.04}}, {"quantity": "reaction energy to the lowest product found", "definition": "The same equation's energy, to the lowest product of a separate search over sites and conformers, which a learned potential proposed and DFT relaxed. No path to that product was calculated. This case's series take this value. Its route or site, before it relaxed: at the grafted Nb, with the molecule's hydrogen going straight to the F. In it Nb112 is bonded to F115, O98, F116, F114, N117 and O104; N117 is bonded to H119, H120 and Nb112.", "eV": {"r²SCAN+rVV10": 0.74, "HSE06-D3(BJ)": 0.63, "rev-vdW-DF2": 0.69, "RPBE": 0.8}, "agreement": "The slab's 3 methods with dispersion agree on the sign, and span 0.11 eV, or 15% of r²SCAN+rVV10's value. RPBE, without dispersion, has the same sign as r²SCAN+rVV10."}, {"quantity": "reaction energy before anything leaves", "definition": "The energy of the path's end less that of the reactants apart.", "eV": {"r²SCAN+rVV10": 0.4, "CCSD(T) on a cluster": 0.44, "HSE06-D3(BJ)": 0.39, "rev-vdW-DF2": 0.4, "RPBE": 0.76, "ωB97M-V on a cluster": 0.47}, "agreement": "The slab's 3 methods with dispersion agree on the sign, and span 0.01 eV, or 3% of r²SCAN+rVV10's value. RPBE, without dispersion, has the same sign as r²SCAN+rVV10.", "zero_point_term_to_add_eV": {"r²SCAN+rVV10": 0.03}}, {"quantity": "desorption energy of what leaves", "definition": "The energy of the products apart less that of the path's end. It includes the surface's relaxation afterwards, and no barrier to it was searched for.", "eV": {"r²SCAN+rVV10": 0.55, "CCSD(T) on a cluster": 0.4, "HSE06-D3(BJ)": 0.49, "rev-vdW-DF2": 0.48, "RPBE": 0.33, "ωB97M-V on a cluster": 0.46}, "agreement": "The slab's 3 methods with dispersion agree on the sign, and span 0.07 eV, or 13% of r²SCAN+rVV10's value. RPBE, without dispersion, has the same sign as r²SCAN+rVV10.", "zero_point_term_to_add_eV": {"r²SCAN+rVV10": -0.07}}], "rate_constants": {"about": "log₁₀ of rates in s⁻¹ over one saddle at one site, by harmonic transition-state theory. Each takes its method's energies, and r²SCAN+rVV10's quantum vibrations of the atoms that the zero-point terms cover, with those under 50 cm⁻¹ raised to that. The spread is that of the methods with dispersion. It isn't the whole error, since tunnelling, other paths, anharmonic motion and the other atoms' entropy are left out. None is given where a barrier is too low for the theory, or from a molecule that the method binds by under 3kT. They haven't been checked against measurements, and aren't rates of growth or etching.", "tables": [{"of": "From the gas over the saddle. It's for a free site and an ideal gas at 1 Torr, and holds while adsorbed molecules mostly desorb again. None is given where they would mostly fill the site. The products lie above this saddle, so the whole step can be far slower.", "rates": [{"celsius": 200, "log10_per_second": {"r²SCAN+rVV10": -2.7, "CCSD(T) on a cluster": -3.5, "HSE06-D3(BJ)": null, "rev-vdW-DF2": -2.8, "RPBE": -6.7, "ωB97M-V on a cluster": -3.6}}, {"celsius": 300, "log10_per_second": {"r²SCAN+rVV10": -1.9, "CCSD(T) on a cluster": -2.5, "HSE06-D3(BJ)": -1.8, "rev-vdW-DF2": -2.0, "RPBE": -5.2, "ωB97M-V on a cluster": -2.7}, "spread_in_decades": 0.9}, {"celsius": 400, "log10_per_second": {"r²SCAN+rVV10": -1.3, "CCSD(T) on a cluster": -1.9, "HSE06-D3(BJ)": -1.3, "rev-vdW-DF2": -1.4, "RPBE": -4.2, "ωB97M-V on a cluster": -2.0}, "spread_in_decades": 0.7}]}, {"of": "From the path's start over the saddle. The molecule can desorb instead, so this doesn't rank gases by how readily they react. The products lie above this saddle, so the whole step can be far slower.", "rates": [{"celsius": 100, "log10_per_second": {"r²SCAN+rVV10": -6.5, "CCSD(T) on a cluster": -7.5, "HSE06-D3(BJ)": -6.9, "rev-vdW-DF2": -6.0, "RPBE": -7.5, "ωB97M-V on a cluster": -7.6}, "spread_in_decades": 1.6}, {"celsius": 200, "log10_per_second": {"r²SCAN+rVV10": -2.6, "CCSD(T) on a cluster": -3.4, "HSE06-D3(BJ)": -3.0, "rev-vdW-DF2": -2.3, "RPBE": -3.5, "ωB97M-V on a cluster": -3.5}, "spread_in_decades": 1.2}, {"celsius": 300, "log10_per_second": {"r²SCAN+rVV10": -0.1, "CCSD(T) on a cluster": -0.8, "HSE06-D3(BJ)": -0.4, "rev-vdW-DF2": 0.2, "RPBE": -0.8, "ωB97M-V on a cluster": -0.9}, "spread_in_decades": 1.1}, {"celsius": 400, "log10_per_second": {"r²SCAN+rVV10": 1.6, "CCSD(T) on a cluster": 1.1, "HSE06-D3(BJ)": 1.4, "rev-vdW-DF2": 1.9, "RPBE": 1.0, "ωB97M-V on a cluster": 1.0}, "spread_in_decades": 0.9}]}, {"of": "Backwards from the path's end over the saddle. The molecule can desorb instead, so this doesn't rank gases by how readily they react.", "rates": [{"celsius": 100, "log10_per_second": {"r²SCAN+rVV10": null, "CCSD(T) on a cluster": 11.7, "HSE06-D3(BJ)": null, "rev-vdW-DF2": null, "RPBE": null, "ωB97M-V on a cluster": null}}, {"celsius": 200, "log10_per_second": {"r²SCAN+rVV10": null, "CCSD(T) on a cluster": 11.8, "HSE06-D3(BJ)": null, "rev-vdW-DF2": null, "RPBE": null, "ωB97M-V on a cluster": null}}, {"celsius": 300, "log10_per_second": {"r²SCAN+rVV10": null, "CCSD(T) on a cluster": 11.9, "HSE06-D3(BJ)": null, "rev-vdW-DF2": null, "RPBE": null, "ωB97M-V on a cluster": null}}, {"celsius": 400, "log10_per_second": {"r²SCAN+rVV10": null, "CCSD(T) on a cluster": 11.9, "HSE06-D3(BJ)": null, "rev-vdW-DF2": null, "RPBE": null, "ωB97M-V on a cluster": null}}]}]}, "notes": ["HSE06-D3(BJ)'s exact exchange is on VASP's coarser grid (PRECFOCK = Fast). "], "states": {"about": "All of these are r²SCAN+rVV10's, unless a key names another method. An atom's number is its place in the cell, and a bonded neighbour is any atom within about 1.3 times the sum of the covalent radii, which at a saddle can be a mere contact. Energies count from the surface before the step, with any arriving gas far away. An imaginary wavenumber is from DFT's curvature along a direction that the optimiser's model gave, so its size is roughly a lower limit. Stiff vibrations are the harmonic ones above 1300 cm⁻¹, of the atoms around the reacting bonds alone. A slab's gap and edges are those of the whole thin slab at its k-points, surface states and underside included, so they aren't the material's own. Where a molecule has no bound empty level, its LUMO is a state of its box. The dipole is the whole cell's, and is positive where its positive end is on top. Bader's charges are from VASP's smooth valence density, in basins that critic2 found, and in tests lay up to 0.23 e from those of our DFT code (about 6% of Si's, and 10% of H's). ", "in_order": [{"state": "the surface before the step", "is": "a minimum", "lengths_Å": {"H108–F115": 2.28, "O104–H108": 0.97, "Nb112–F115": 1.89}, "stiff_vibrations_per_cm": [3749], "bonded_neighbours_Å": {"O104": "H108 0.97, Si81 1.67, Nb112 2.33", "H108": "O104 0.97", "Nb112": "F113 1.83, F115 1.89, F116 1.90, F114 1.91, O98 1.90, O104 2.33", "F115": "Nb112 1.89"}, "bader_charges_e": {"O104": -1.47, "H108": 0.7, "Nb112": 3.05, "F115": -0.64}, "gap_eV": {"r²SCAN+rVV10": 4.12, "HSE06-D3(BJ)": 5.4}, "band_edges_from_the_vacuum_eV": {"r²SCAN+rVV10": {"highest_filled": -8.38, "lowest_empty": -4.26}, "HSE06-D3(BJ)": {"highest_filled": -9.33, "lowest_empty": -3.93}}, "dipole_e_Å": -0.33}, {"state": "the arriving gas", "is": "a molecule of NH₃", "lengths_Å": {"N117–H118": 1.01}, "stiff_vibrations_per_cm": [1663, 1665, 3449, 3570, 3574], "bonded_neighbours_Å": {"N117": "H119 1.01, H118 1.01, H120 1.01", "H118": "N117 1.01"}, "bader_charges_e": {"N117": -1.23, "H118": 0.41}, "homo_lumo_gap_eV": {"r²SCAN+rVV10": 6.21, "HSE06-D3(BJ)": 6.75}}, {"state": "the path's start", "is": "a minimum", "energy_eV": -1.04, "lengths_Å": {"Nb112–N117": 2.3, "H118–O104": 2.0, "H108–F115": 1.87, "N117–H118": 1.03, "O104–H108": 0.97, "Nb112–F115": 1.95}, "stiff_vibrations_per_cm": [1634, 1660, 3339, 3483, 3540, 3643], "bonded_neighbours_Å": {"O104": "H108 0.97, Si81 1.63", "H108": "O104 0.97", "Nb112": "F116 1.87, F114 1.87, F113 1.88, F115 1.95, O98 1.90, N117 2.30", "F115": "Nb112 1.95", "N117": "H119 1.02, H120 1.02, H118 1.03, Nb112 2.30", "H118": "N117 1.03"}, "bader_charges_e": {"O104": -1.45, "H108": 0.65, "Nb112": 3.04, "F115": -0.71, "N117": -1.36, "H118": 0.54, "sum over the atoms from the gas": 0.13}, "gap_eV": {"r²SCAN+rVV10": 4.45, "HSE06-D3(BJ)": 5.69}, "dipole_e_Å": -0.17, "other_bonds_since_the_reactants": "O104–Nb112 parted"}, {"state": "the saddle", "is": "a saddle", "energy_eV": 0.42, "lengths_Å": {"Nb112–N117": 2.01, "H118–O104": 0.98, "H108–F115": 1.03, "N117–H118": 2.15, "O104–H108": 1.36, "Nb112–F115": 2.24}, "angles_deg": {"H118–N117–Nb112": 110, "F115–Nb112–N117": 86, "N117–H118–O104": 137, "H108–O104–H118": 98, "O104–H108–F115": 172, "Nb112–F115–H108": 113}, "stiff_vibrations_per_cm": [1366, 1504, 2117, 3480, 3507, 3586], "bonded_neighbours_Å": {"O104": "H118 0.98, Si81 1.66", "H108": "F115 1.03", "Nb112": "F114 1.85, F113 1.87, F116 1.92, F115 2.24, O98 1.92, N117 2.01", "F115": "H108 1.03, Nb112 2.24", "N117": "H119 1.01, H120 1.01, Nb112 2.01", "H118": "O104 0.98"}, "bader_charges_e": {"O104": -1.47, "H108": 0.73, "Nb112": 2.98, "F115": -0.78, "N117": -1.36, "H118": 0.71}, "gap_eV": {"r²SCAN+rVV10": 3.96, "HSE06-D3(BJ)": 5.01}, "dipole_e_Å": -0.49, "other_bonds_since_the_reactants": "O104–Nb112 parted"}, {"state": "the path's end", "is": "a minimum", "energy_eV": 0.4, "lengths_Å": {"Nb112–N117": 1.99, "H118–O104": 0.97, "H108–F115": 1.02, "N117–H118": 2.87, "O104–H108": 1.38, "Nb112–F115": 2.23}, "stiff_vibrations_per_cm": [1512, 2334, 3488, 3592, 3660], "bonded_neighbours_Å": {"O104": "H118 0.97, Si81 1.66", "H108": "F115 1.02", "Nb112": "F114 1.86, F113 1.87, F116 1.94, F115 2.23, O98 1.93, N117 1.99", "F115": "H108 1.02, Nb112 2.23", "N117": "H120 1.01, H119 1.01, Nb112 1.99", "H118": "O104 0.97"}, "bader_charges_e": {"O104": -1.46, "H108": 0.76, "Nb112": 2.97, "F115": -0.79, "N117": -1.35, "H118": 0.7}, "gap_eV": {"r²SCAN+rVV10": 3.91, "HSE06-D3(BJ)": 4.96}, "dipole_e_Å": -0.53, "other_bonds_since_the_reactants": "O104–Nb112 parted"}, {"state": "the surface after the step", "is": "a minimum", "lengths_Å": {"Nb112–N117": 1.97, "H118–O104": 0.97, "N117–H118": 2.64}, "stiff_vibrations_per_cm": [1522, 3496, 3594, 3674], "bonded_neighbours_Å": {"O104": "H118 0.97, Si81 1.66, Nb112 2.40", "Nb112": "F114 1.85, F113 1.87, F116 1.95, O98 1.93, O104 2.40, N117 1.97", "N117": "H120 1.01, H119 1.01, Nb112 1.97", "H118": "O104 0.97"}, "bader_charges_e": {"O104": -1.48, "Nb112": 2.94, "N117": -1.34, "H118": 0.7}, "gap_eV": {"r²SCAN+rVV10": 3.91, "HSE06-D3(BJ)": 4.99}, "band_edges_from_the_vacuum_eV": {"r²SCAN+rVV10": {"highest_filled": -7.56, "lowest_empty": -3.65}, "HSE06-D3(BJ)": {"highest_filled": -8.29, "lowest_empty": -3.31}}, "dipole_e_Å": -0.48}, {"state": "the leaving gas", "is": "a molecule of HF", "lengths_Å": {"H108–F115": 0.92}, "stiff_vibrations_per_cm": [4049], "bonded_neighbours_Å": {"H108": "F115 0.92", "F115": "H108 0.92"}, "bader_charges_e": {"H108": 0.76, "F115": -0.76}, "homo_lumo_gap_eV": {"r²SCAN+rVV10": 9.72, "HSE06-D3(BJ)": 10.73}}]}, "structures": {"about": "Positions in Å of the reacting groups and the atoms that hold them, with the vacuum along +z. The slab is periodic in its plane, so two bonded atoms may be printed a cell apart. The minima and saddles are r²SCAN+rVV10's.", "the path's start": "Si81 5.11 12.31 12.81; O98 1.15 11.16 13.82; O104 4.86 11.68 14.29; H108 4.27 12.23 14.84; Nb112 1.20 11.31 15.71; F113 1.78 11.19 17.50; F114 0.18 9.77 15.94; F115 2.58 12.67 15.50; F116 -0.18 12.56 15.92; N117 2.92 9.80 15.47; H118 3.73 10.18 14.97; H119 3.24 9.47 16.37; H120 2.62 8.98 14.94", "the saddle": "Si81 5.14 12.28 12.74; O98 1.23 11.13 13.87; O104 4.89 11.71 14.28; H108 3.88 12.33 14.94; Nb112 1.49 11.12 15.77; F113 2.24 11.16 17.49; F114 0.03 10.06 16.17; F115 3.03 12.70 15.38; F116 0.60 12.81 15.99; N117 2.96 9.80 15.40; H118 4.59 10.79 14.42; H119 3.54 9.42 16.14; H120 3.06 9.25 14.55", "the path's end": "Si81 5.12 12.24 12.70; O98 1.24 11.17 13.89; O104 4.92 11.49 14.17; H108 3.94 11.98 15.00; Nb112 1.38 11.11 15.81; F113 1.98 11.04 17.58; F114 -0.27 10.32 16.10; F115 3.18 12.40 15.54; F116 0.76 12.94 15.95; N117 2.60 9.57 15.53; H118 4.95 10.52 14.18; H119 3.17 9.18 16.28; H120 2.85 9.15 14.64"}, "run_times": ["search for the lowest product with the learned potential PET-MAD and D3(BJ), 2 runs (118 to 120 atoms): 511 to 608 s each on 16 vCPUs (AMD EPYC).", "first guesses at the step's saddles with the learned potential PET-MAD and D3(BJ), 2 runs (118 to 120 atoms): 438 to 659 s each on 16 vCPUs (AMD EPYC).", "relaxations with a learned potential, and not DFT, 3 runs (116 to 120 atoms): 14 to 60 s each on one shared H100.", "checks of the proposed structures with the learned potential PET-MAD and D3(BJ), 3 runs (118 to 120 atoms): 36 to 340 s each on 8 vCPUs (AMD EPYC, Intel Xeon).", "search for the step's paths with the learned potential PET-MAD and D3(BJ) (120 atoms): 6,467 s on 16 vCPUs (Intel Xeon).", "searches for saddles and their ends with a learned potential, and not DFT, 3 runs (120 atoms): 54 to 125 s each on one shared H100.", "single points of a molecule or a capped cluster in HSE06-D3(BJ), ωB97M-V, r²SCAN+rVV10, in a triple-zeta basis, in PySCF, 7 runs (2 to 17 atoms): 6 to 162 s each on 8 vCPUs (AMD EPYC, Intel Xeon).", "CCSD(T) of a molecule or a capped cluster in a triple-zeta basis, with MP2 in a quadruple-zeta one, in PySCF, 5 runs (13 to 17 atoms): 1,209 to 2,205 s each on 16 vCPUs (AMD EPYC, Intel Xeon).", "CCSD(T) of a molecule or a capped cluster in a triple-zeta basis, with MP2 in a quadruple-zeta one, in PySCF, 2 runs (2 to 4 atoms): 4 to 7 s each on 8 vCPUs (Intel Xeon)."]}